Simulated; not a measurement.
{"formula": "ScAl7N8", "space_group": "Cm", "property": "a dopant's or impurity's charge states, levels and formation energy", "of": {"defect": "Li on Sc's site"}, "series": ["Guests on Sc's site in ScAl7N8 (Cm)", "Li on Sc's site in different crystals"], "results": {"r²SCAN": {"method": {"name": "r²SCAN supercell at one k-point, searched from several starting structures in PBEsol, with more supplied afterwards, corrected for its size, and set against HSE06's band edges, with the energies of the states that are stable or nearly so from a larger supercell of 128 atoms", "program": "VASP 6.6.1 for the supercells and the alignment of the band edges, and our DFT code for the host's permittivities, gap in HSE06 and competing phases, with our own scripts for the search, the relaxations and the size correction", "known_error": "As it's run here, against 16 measured levels of s and p elements on a site (12 in Si or Ge), this method was 0.09 eV off on average, or 7% of the gap (34% at worst), where guessing mid-gap is 31% off. That passed our mark. It gave no value for 2 more. The tests of the method as it's run here weren't blind: the calculation, and our rules for which values count, were refined after results on those cases had been seen, though nothing was fitted to them. Localised holes have come out as much as 0.8 eV too deep, which for Zn in Ga₂O₃ was 108% of the measured depth. Formation energies were checked only for 8 interstitial 3d metals in Si, and were 0.43 eV (16%) from measured ones on average, and mostly too low.", "formation_energies": "They are VASP's, all raised by 0.07 eV, which is our DFT code's difference from it on single points at a charge of −2, each with its own elements. That is because VASP's PAW files here are lighter."}, "values": {"host_band_gap_in_HSE06_eV": 5.35, "stable_charges": [0, -1, -2], "further_charges_may_be_stable": true, "transition_levels": [{"charges": "0/-1", "above_valence_band_eV": null, "below_conduction_band_eV": null}, {"charges": "-1/-2", "rests_on": "the carrier's orbital in the distorted cell without it, which avoids self-interaction", "above_valence_band_eV": 2.3, "below_conduction_band_eV": 3.04, "kind": "hole localised at the defect"}], "formation_energy_with_fermi_level_at_valence_band_top_eV": {"0": 3.14, "-1": 4.51, "-2": 6.82}, "formation_energy_with_fermi_level_in_mid_gap_eV": 1.47, "growth_for_these_energies": {"favours_the_defect": "most", "chemical_potentials_from_elements_at_0_K_eV": {"Li": -0.56, "Sc": -3.33}, "in_equilibrium_with": ["the phases into which the crystal would decompose, in its place", "N₂ gas at 1000 K and 1 bar", "solid Li₃AlN₂ from the Materials Project", "solid AlN from the Materials Project", "solid ScN from the Materials Project"]}, "unpaired_electrons": {"0": 2, "-1": 1, "-2": 0}, "capture_of_a_carrier": {"charge_before": -1, "captures": "electron", "zero_phonon_line_eV": 3.05, "relaxation_energy_eV": 0.76, "mean_phonon_energy_meV": 75, "huang_rhys_factor": 10.1, "classical_barrier_to_nonradiative_capture_eV": 1.71, "emission_peak_if_radiative_eV": 2.28, "emission_width_at_300_K_eV": 0.6}}, "bader_charges": {"method": "Bader's partition of r²SCAN's density in our DFT code, on VASP's structures and spins, in units of e. They are usually much smaller than formal charges.", "by_the_cell's_charge": {"+1": {"guest": 0.88, "atom_that_it_replaces": 1.87, "nearest_neighbours": [{"element": "N", "count": 4, "mean_charge": -2.01, "in_the_perfect_crystal": -2.34}]}, "0": {"guest": 0.87, "atom_that_it_replaces": 1.87, "nearest_neighbours": [{"element": "N", "count": 4, "mean_charge": -2.15, "in_the_perfect_crystal": -2.34}]}, "−2": {"guest": 0.87, "atom_that_it_replaces": 1.87, "nearest_neighbours": [{"element": "N", "count": 4, "mean_charge": -2.46, "in_the_perfect_crystal": -2.34}]}}}, "second_code": {"method": "Our DFT code repeated the stable states in r²SCAN as single points on VASP's structures and spins, with its own PAW files and its own energies of the elements. It then searched each for a lower electronic state, with the spin free and the atoms held. The structures, the band edges, any change in a larger supercell and any hydrogen-like estimate are taken from the first calculation, so those aren't checked. For a localised carrier only the closed shell at its structure was repeated, since its energy is taken from that.", "levels_above_valence_band": {"(−1/−2)": {"VASP_eV": 2.3, "dft_eV": 2.28, "difference_as_percent_of_the_gap": -0.4}}, "formation_energy_from_the_elements_in_mid_gap": {"VASP_eV": 4.17, "dft_eV": 4.24, "difference_as_percent": 1.8}, "search_by_charge": {"+1": "It found no state more than 0.05 eV lower.", "0": "It found no state more than 0.05 eV lower.", "−2": "It found no state more than 0.05 eV lower."}}}, "HSE06": {"method": {"name": "HSE06 supercell at one k-point, with the atoms relaxed from where r²SCAN left them after a search in PBEsol, and from its own state with a further hole, and from the structures that were supplied afterwards, and corrected for its size, with r²SCAN's changes of energy in a larger supercell of 128 atoms", "program": "Our DFT code, after the semilocal runs in VASP 6.6.1, with our own scripts for the search, the relaxations and the size correction", "known_error": "As it's run here, against 18 measured levels of s and p elements on a site (13 in Si or Ge), this method was 0.08 eV off on average, or 9% of the gap (36% at worst), and mostly too high, where guessing mid-gap is 32% off. That passed our mark. The tests of the method as it's run here weren't blind: the calculation, and our rules for which values count, were refined after results on those cases had been seen, though nothing was fitted to them. It usually binds a localised hole less deeply than the study in r²SCAN does."}, "values": {"host_band_gap_eV": 5.35, "stable_charges": null, "transition_levels": [{"charges": "+3/+1", "above_valence_band_eV": null, "below_conduction_band_eV": null}, {"charges": "+1/0", "above_valence_band_eV": null, "below_conduction_band_eV": null}, {"charges": "0/-1", "above_valence_band_eV": 1.31, "below_conduction_band_eV": 4.04}, {"charges": "-1/-2", "above_valence_band_eV": 1.99, "below_conduction_band_eV": 3.36}], "capture_of_a_carrier": {"charge_before": -1, "captures": "electron", "zero_phonon_line_eV": 3.36, "relaxation_energy_eV": 0.76, "mean_phonon_energy_meV": 75, "huang_rhys_factor": 10.2, "classical_barrier_to_nonradiative_capture_eV": 2.2, "emission_peak_if_radiative_eV": 2.59, "emission_width_at_300_K_eV": 0.6}}, "second_code": {"method": "For a random sample, VASP repeated this study in HSE06 with its own PAW files, from the same structures of r²SCAN's and those that were supplied, which it relaxed. It shares the host's gap, the step from the supercell's k-point to the valence-band top, the permittivity and r²SCAN's changes in a larger supercell. But for any start with a further hole, it tried only the spins that those structures had, and made no search for a lower state.", "levels_above_valence_band": {"(0/−1)": {"dft_eV": 1.3, "VASP_eV": 1.33, "difference_as_percent_of_the_gap": 0.4}, "(−1/−2)": {"dft_eV": 1.99, "VASP_eV": 2.0, "difference_as_percent_of_the_gap": 0.2}}}}, "DD-RSH-CAM": {"method": {"name": "DD-RSH-CAM supercell at one k-point, with the atoms relaxed from where r²SCAN left them after a search in PBEsol, and from its own state with a further hole, and from the structures that were supplied afterwards, and corrected for its size, with r²SCAN's changes of energy in a larger supercell of 128 atoms", "program": "Our DFT code, after the semilocal runs in VASP 6.6.1, with our own scripts for the search, the relaxations and the size correction", "known_error": "As it's run here, against 16 measured levels of s and p elements on a site (13 in Si or Ge), this method was 0.10 eV off on average, or 10% of the gap (42% at worst), and mostly too high, where guessing mid-gap is 31% off. That passed our mark. It gave no value for 2 more. The tests of the method as it's run here weren't blind: the calculation, and our rules for which values count, were refined after results on those cases had been seen, though nothing was fitted to them. Localised holes have come out over 1 eV too deep, which for Li in MgO is over 150% of the measured depth."}, "values": {"host_band_gap_eV": 6.0, "stable_charges": null, "transition_levels": [{"charges": "+4/+3", "above_valence_band_eV": null, "below_conduction_band_eV": null}, {"charges": "+3/+1", "above_valence_band_eV": null, "below_conduction_band_eV": null}, {"charges": "+1/0", "above_valence_band_eV": null, "below_conduction_band_eV": null}, {"charges": "0/-1", "above_valence_band_eV": 1.94, "below_conduction_band_eV": 4.07}, {"charges": "-1/-2", "above_valence_band_eV": 2.63, "below_conduction_band_eV": 3.37}], "capture_of_a_carrier": {"charge_before": -1, "captures": "electron", "zero_phonon_line_eV": 3.37, "relaxation_energy_eV": 0.92, "mean_phonon_energy_meV": 75, "huang_rhys_factor": 12.3, "classical_barrier_to_nonradiative_capture_eV": 1.64, "emission_peak_if_radiative_eV": 2.45, "emission_width_at_300_K_eV": 0.65}}, "second_code": {"method": "For a random sample, VASP repeated this study in DD-RSH-CAM with its own PAW files, from the same structures of r²SCAN's and those that were supplied, which it relaxed. It shares the host's gap, the step from the supercell's k-point to the valence-band top, the permittivity and r²SCAN's changes in a larger supercell. But for any start with a further hole, it tried only the spins that those structures had, and made no search for a lower state.", "levels_above_valence_band": {"(0/−1)": {"dft_eV": 1.94, "VASP_eV": 1.94, "difference_as_percent_of_the_gap": 0.1}, "(−1/−2)": {"dft_eV": 2.63, "VASP_eV": 2.65, "difference_as_percent_of_the_gap": 0.3}}}}}, "formation_energy_from_the_elements_in_mid_gap": {"about": "The guest comes from its element at 0 K, and any atom that it replaces returns to its own, so no compound limits their chemical potentials. The Fermi level is in the middle of HSE06's gap, and each method has its own lowest charge there. The elements have r²SCAN's structures and magnetic orders in each method, but for weak moments and moves worth under 0.05 eV, and any change that r²SCAN found in a larger supercell is added in each, unless the notes on HSE06 say otherwise. Unless it's noted otherwise, the r²SCAN and rev-vdW-DF2 values are VASP's, shifted by our DFT code's difference from it on single points in r²SCAN. The HSE06 value comes from the same code and supercells as its levels, with no dispersion forces. The rev-vdW-DF2 value comes from single points in VASP on r²SCAN's structures and spins, at each charge within 0.5 eV of the lowest in r²SCAN. HSE06's and rev-vdW-DF2's formation energies haven't been checked against measurements.", "r²SCAN": {"program": "VASP, shifted towards our DFT code", "charge": -2, "energy_eV": 4.24}, "HSE06": {"no_value": "It isn't settled in this method."}, "rev-vdW-DF2": {"program": "VASP, shifted towards our DFT code", "charge": -2, "energy_eV": 3.89}, "agreement": {"on_the_sign": "they agree", "spread_eV": 0.35, "spread_as_percent_of_the_mean_size": 9}}, "explaining_quantities": {"about": "These are for the first supercell, and the charges that came out stable, except those whose energy is only an estimate. Each functional relaxes from the last one's structure, and stops once it's predicted to gain under 8 meV more (16 in r²SCAN, after its first step), so distances may be a few hundredths of an Å off its own minimum, or still the last one's. One k-point can split bonds that should be equal, by as much as 6% for a soft centre in a narrow gap, and so a splitting of that size doesn't show a real distortion. A guest's move off its site may be false too. Orbitals are Kohn–Sham ones at the supercell's one k-point, which misses the band edges, and count from that functional's own valence-band top with no correction for the cell's charge, so they aren't transition levels. The nearest atoms needn't all be bonded.", "host_band_edges_on_r²SCAN's_structure_with_the_mean_potentials_aligned": {"r²SCAN": {"valence_band_top_eV": 0.0, "conduction_band_bottom_eV": 4.67}, "HSE06": {"valence_band_top_eV": -0.62, "conduction_band_bottom_eV": 4.72}}, "host_static_permittivity_in_r²SCAN_principal_values": [8.4, 8.5, 10.1], "r²SCAN": {"moments_and_shares": "within VASP's atomic spheres", "nearest_atoms_of_the_replaced_atom_Å": {"N": [2.03, 2.03, 2.04, 2.07]}, "by_charge": {"+1": {"is_settled": false, "nearest_atoms_Å": {"N": [2.0, 2.03, 2.04, 2.11]}, "guest_off_its_site_Å": 0.04, "largest_move_of_a_host_atom_Å": 0.06, "the_cell's_moment_μB": 3, "moment_on_the_guest_μB": 0.07, "highest_filled_orbital": {"eV": 0.09, "percent_on_the_guest": 6}, "lowest_empty_orbital": {"eV": 0.77, "percent_on_the_guest": 5}}, "0": {"nearest_atoms_Å": {"N": [1.91, 1.94, 2.08, 2.19]}, "guest_off_its_site_Å": 0.09, "largest_move_of_a_host_atom_Å": 0.08, "the_cell's_moment_μB": 2, "moment_on_the_guest_μB": 0.03, "highest_filled_orbital": {"eV": 0.46, "percent_on_the_guest": 7}, "lowest_empty_orbital": {"eV": 0.93, "percent_on_the_guest": 5}}, "-1": {"nearest_atoms_Å": {"N": [1.93, 1.94, 1.94, 2.3]}, "guest_off_its_site_Å": 0.15, "largest_move_of_a_host_atom_Å": 0.09, "percent_of_the_trapped_carrier_on_the_guest": 2}, "-2": {"no_atom_moved_in_this_functional": true, "nearest_atoms_Å": {"N": [1.99, 2.0, 2.01, 2.06]}, "guest_off_its_site_Å": 0.05, "largest_move_of_a_host_atom_Å": 0.08, "the_cell's_moment_μB": 0, "highest_filled_orbital": {"eV": 0.87, "percent_on_the_guest": 4}, "lowest_empty_orbital": {"eV": 5.37, "percent_on_the_guest": 0}}}}, "HSE06": {"moments_and_shares": "Hirshfeld's and Voronoi's, in our DFT code", "nearest_atoms_of_the_replaced_atom_Å": {"N": [2.02, 2.02, 2.03, 2.07]}, "by_charge": {"+3": {"is_settled": false, "nearest_atoms_Å": {"N": [1.82, 1.91, 1.98, 1.98]}, "guest_off_its_site_Å": 0.64, "largest_move_of_a_host_atom_Å": 1.13, "the_cell's_moment_μB": 1, "moment_on_the_guest_μB": 0.02, "highest_filled_orbital": {"eV": 0.42, "percent_on_the_guest": 3}, "lowest_empty_orbital": {"eV": 3.07, "percent_on_the_guest": 4}}, "+1": {"is_settled": false, "nearest_atoms_Å": {"N": [1.89, 2.07, 2.11, 2.17]}, "guest_off_its_site_Å": 0.03, "largest_move_of_a_host_atom_Å": 0.12, "the_cell's_moment_μB": 3, "moment_on_the_guest_μB": 0.08, "highest_filled_orbital": {"eV": 0.13, "percent_on_the_guest": 7}, "lowest_empty_orbital": {"eV": 1.44, "percent_on_the_guest": 8}}, "0": {"is_settled": false, "nearest_atoms_Å": {"N": [1.9, 1.91, 2.13, 2.23]}, "guest_off_its_site_Å": 0.1, "largest_move_of_a_host_atom_Å": 0.09, "the_cell's_moment_μB": 2, "moment_on_the_guest_μB": 0.04, "highest_filled_orbital": {"eV": 0.4, "percent_on_the_guest": 7}, "lowest_empty_orbital": {"eV": 1.77, "percent_on_the_guest": 7}}, "-1": {"is_settled": false, "nearest_atoms_Å": {"N": [1.94, 1.94, 1.95, 2.26]}, "largest_move_of_a_host_atom_Å": 0.09, "the_cell's_moment_μB": 1, "moment_on_the_guest_μB": 0.02, "highest_filled_orbital": {"eV": 0.55, "percent_on_the_guest": 6}, "lowest_empty_orbital": {"eV": 2.16, "percent_on_the_guest": 5}}, "-2": {"is_settled": false, "no_atom_moved_in_this_functional": true, "nearest_atoms_Å": {"N": [1.99, 1.99, 2.01, 2.05]}, "guest_off_its_site_Å": 0.05, "largest_move_of_a_host_atom_Å": 0.08, "the_cell's_moment_μB": 0, "highest_filled_orbital": {"eV": 0.82, "percent_on_the_guest": 5}, "lowest_empty_orbital": {"eV": 6.27, "percent_on_the_guest": 0}}}}, "DD-RSH-CAM": {"moments_and_shares": "Hirshfeld's and Voronoi's, in our DFT code", "nearest_atoms_of_the_replaced_atom_Å": {"N": [2.02, 2.02, 2.03, 2.07]}, "by_charge": {"+4": {"is_settled": false, "nearest_atoms_Å": {"N": [1.84, 1.87, 2.01, 2.11]}, "guest_off_its_site_Å": 0.8, "largest_move_of_a_host_atom_Å": 1.48, "the_cell's_moment_μB": 0, "highest_filled_orbital": {"eV": 0.21, "percent_on_the_guest": 6}, "lowest_empty_orbital": {"eV": 4.03, "percent_on_the_guest": 2}}, "+3": {"is_settled": false, "nearest_atoms_Å": {"N": [1.82, 1.91, 1.98, 1.98]}, "guest_off_its_site_Å": 0.64, "largest_move_of_a_host_atom_Å": 1.15, "the_cell's_moment_μB": 1, "moment_on_the_guest_μB": 0.02, "highest_filled_orbital": {"eV": 0.36, "percent_on_the_guest": 4}, "lowest_empty_orbital": {"eV": 4.2, "percent_on_the_guest": 6}}, "+1": {"is_settled": false, "nearest_atoms_Å": {"N": [1.87, 2.08, 2.13, 2.2]}, "guest_off_its_site_Å": 0.06, "the_cell's_moment_μB": 3, "moment_on_the_guest_μB": 0.09, "highest_filled_orbital": {"eV": 0.12, "percent_on_the_guest": 7}, "lowest_empty_orbital": {"eV": 2.53, "percent_on_the_guest": 10}}, "0": {"is_settled": false, "nearest_atoms_Å": {"N": [1.9, 1.91, 2.15, 2.25]}, "largest_move_of_a_host_atom_Å": 0.09, "the_cell's_moment_μB": 2, "moment_on_the_guest_μB": 0.05, "highest_filled_orbital": {"eV": 0.4, "percent_on_the_guest": 7}, "lowest_empty_orbital": {"eV": 2.95, "percent_on_the_guest": 8}}, "-1": {"is_settled": false, "nearest_atoms_Å": {"N": [1.93, 1.94, 1.94, 2.34]}, "guest_off_its_site_Å": 0.16, "the_cell's_moment_μB": 1, "moment_on_the_guest_μB": 0.02, "highest_filled_orbital": {"eV": 0.56, "percent_on_the_guest": 6}, "lowest_empty_orbital": {"eV": 3.49, "percent_on_the_guest": 5}}, "-2": {"is_settled": false, "nearest_atoms_Å": {"N": [2.0, 2.0, 2.02, 2.06]}, "guest_off_its_site_Å": 0.05, "largest_move_of_a_host_atom_Å": 0.08, "the_cell's_moment_μB": 0, "highest_filled_orbital": {"eV": 0.8, "percent_on_the_guest": 5}, "lowest_empty_orbital": {"eV": 7.16, "percent_on_the_guest": 0}}}}}, "structure": {"host": {"relaxed_in": "r²SCAN", "relaxed_by": "our DFT code", "cell": {"a": 10.037, "b": 6.322, "c": 7.426, "beta": 132.42}, "sites": [["Sc", "2a", 0, 0, 0], ["Al", "2a", 0.0914, 0, 0.6677], ["Al", "2a", 0.5068, 0, 0.0055], ["Al", "2a", 0.5827, 0, 0.6645], ["Al", "4b", 0.2545, 0.253, 0.5017], ["Al", "4b", 0.3413, 0.2476, 0.1728], ["N", "2a", 0.2063, 0, 1.0004], ["N", "2a", 0.2828, 0, 0.6684], ["N", "2a", 0.7005, 0, 0.0034], ["N", "2a", 0.7621, 0, 0.6476], ["N", "4b", 0.0329, 0.2643, 0.1804], ["N", "4b", 0.4455, 0.2523, 0.5034]], "starting_structure": "an ordered model of a disordered alloy, made by putting other elements into a structure from the Materials Project or the Crystallography Open Database and relaxing it with the learned potential PET-OMat"}, "defect_in_r²SCAN": {"supercell_vectors_Å": [[-5.012, 6.322, 5.48], [5.012, 6.322, -5.48], [-5.026, 6.322, -5.484]], "the_16_nearest_atoms_from_the_guest_by_charge_Å": {"+1, not settled": [["N", -0.52, 1.66, 1.0], ["N", -0.53, -1.68, 1.01], ["N", -0.6, 0.0, -1.95], ["N", 2.11, 0.0, 0.02], ["Al", -2.43, 1.55, 0.94], ["N", -3.04, 0.0, 0.03], ["Al", -2.44, -1.56, 0.94], ["Al", -2.51, 0.0, -1.8], ["Al", 0.1, -1.6, -2.68], ["Al", 0.1, 1.6, -2.69], ["Al", 0.11, 3.14, 0.02], ["Al", 0.11, -3.16, 0.01], ["Al", 2.56, 1.58, 0.97], ["Al", 2.56, -1.58, 0.97], ["Al", 2.58, 0.0, -1.82], ["Al", 0.1, 1.56, 2.77]], "0": [["N", -0.46, 1.55, 1.02], ["N", -0.53, -0.09, -1.86], ["N", -0.51, -1.74, 1.03], ["N", 2.19, -0.07, 0.03], ["Al", -2.33, 1.5, 0.96], ["Al", -2.39, -0.06, -1.77], ["N", -3.01, -0.05, 0.04], ["Al", 0.1, 1.48, -2.64], ["Al", 0.1, 3.05, 0.06], ["Al", -2.42, -1.6, 0.95], ["Al", 0.1, -1.61, -2.68], ["Al", 2.56, 1.54, 1.0], ["Al", 0.1, 1.53, 2.76], ["Al", 2.61, -0.06, -1.84], ["Al", 0.13, -3.2, 0.0], ["Al", 0.13, -1.59, 2.81]], "-1": [["N", -0.38, 1.63, 0.97], ["N", -0.38, -1.63, 0.97], ["N", -0.44, 0.0, -1.89], ["N", 2.3, 0.0, 0.0], ["Al", -2.24, 1.56, 0.92], ["Al", -2.24, -1.56, 0.92], ["N", -2.92, 0.0, 0.01], ["Al", -2.29, 0.0, -1.81], ["Al", 0.17, 1.53, -2.68], ["Al", 0.17, -1.53, -2.68], ["Al", 0.17, 3.11, 0.03], ["Al", 0.17, -3.11, 0.03], ["Al", 0.18, 1.57, 2.71], ["Al", 0.18, -1.58, 2.71], ["Al", 2.64, 1.6, 0.96], ["Al", 2.64, -1.6, 0.96]], "-2": [["N", -0.61, 1.64, 0.97], ["N", -0.61, -1.64, 0.97], ["N", -0.66, 0.0, -1.9], ["N", 2.06, 0.0, -0.01], ["Al", 2.46, 1.53, 0.92], ["Al", 2.46, -1.53, 0.92], ["Al", -2.44, 1.55, 0.91], ["Al", -2.45, -1.55, 0.91], ["Al", 2.48, 0.0, -1.8], ["Al", -2.5, 0.0, -1.8], ["Al", -0.03, 1.52, -2.68], ["Al", -0.03, -1.53, -2.68], ["Al", -0.02, 3.1, 0.03], ["Al", -0.02, -3.1, 0.03], ["Al", -0.02, 1.58, 2.69], ["Al", -0.02, -1.58, 2.69]]}}}, "notes": {"on all the methods": ["Charges from +4 to −2 were calculated, in a supercell of 64 atoms whose images lie 9.8 Å apart. There, at one mean-value k-point, away from Γ, VASP relaxed 108 defect structures with PBEsol, and then, with r²SCAN, the best at each charge that the defect held. A relaxation stops, often at its first step in the second functional, once it is predicted to gain under 4 meV more in the first or 8 meV in the second (16 after its first step), and that gain is counted. One that runs out of steps may have up to 50 meV left. The size correction (after Kumagai and Oba) uses a static permittivity of 8.4 to 10.1 by axis. Of the structures in PBEsol, 48 began from random distortions, at charges of +4, +3, +2, 0, −1 and −2, and 23 of these came to no usable end. Where PBEsol left other forms near the best there, the lowest few were relaxed in r²SCAN too. Last, nine in PBEsol began from the best structure of a nearby charge. That stage, with its finds carried to nearby charges, lowered the first supercell's own state by 0.22 eV at +4 and 0.26 eV at +3. Since the first supercell's size can decide between close structures, one more of them, at a charge of +4, was relaxed in r²SCAN in a larger one too. No clearly lower state came of that. After all that, one more structure was supplied, since other runs of ours suggested a lower state or a further stable charge. At +1 there was one that we had relaxed from HSE06's structure in a first pass. That one was relaxed in r²SCAN in the first supercell and, if it was sound there, in the larger one, which decides. That lowered r²SCAN's own state by 1.28 eV at +1. No such find was supplied at other charges, whose changes in the larger supercell stay as they were.", "Only the nearest neighbours are listed, so longer bonds may be left out.", "Every value leaves out spin–orbit coupling, which in r²SCAN hardly changes the host's gap.", "The host was relaxed with its symmetry kept. On a coarser k-mesh that both codes took, VASP's gap with the supercell's PAW files differs from our DFT code's in HSE06 by −0.011 eV (−0.2%), and in DD-RSH-CAM by −0.051 eV (−0.8%). The conduction-band bottom is set by our DFT code's gap, so depths below it from VASP's cells would change by as much against VASP's own.", "DD-RSH-CAM's share of exact exchange comes from the electronic permittivity in r²SCAN, and wasn't made self-consistent. Fitted to the screening in the random-phase approximation on r²SCAN's bands, its inverse range is 1.42 Å⁻¹.", "The search can still miss a lower structure. In 91 settled defects of a random sample, twelve further random starting structures at each charge that they held lowered the least energy at some Fermi level by over 0.1 eV in 11, in r²SCAN's first supercell. The median of those falls was 0.4 eV (17% of the gap), and the largest 1.9 eV. Counting unstable charges too, 27 of 424 states fell by over 0.1 eV. This record's values include no such further random structures.", "At a charge of +4 and +3, the stage with random starts replaced the search's earlier state, for a gain of under 0.5 eV. That earlier state may not have gone on to any larger supercell or hybrid, where it could be the lower. ", "To scale any error here, 0.1 eV is 1.9% of this crystal's gap in HSE06. The tests and other runs of ours that the methods' notes cite mostly used earlier builds of the programs."], "on r²SCAN": ["Aligned by the mean electrostatic potential, HSE06's valence-band top lies 0.62 eV below r²SCAN's, and its conduction-band bottom 0.05 eV above r²SCAN's, whose gap is 4.67 eV with the supercell's settings. Unless it is said below, a deep level stays put while those edges move, so its depth changes by that edge's shift.", "With r²SCAN, VASP also relaxed the states that are stable or nearly so in a larger supercell, of 128 atoms whose images lie 11.9 Å apart, and corrected them likewise. That changed their energies by +0.43 eV at +4, +0.25 eV at +3, +0.15 eV at +2, +0.02 eV at +1, +0.02 eV at 0, 0.00 eV at −1, 0.00 eV at −1 with the hole trapped and −0.03 eV at −2. The results include those changes, while the structures and the relaxation that follows a capture are the first cell's. Any other charge takes the change of the nearest one that was repeated without a trapped carrier. Counting from the valence-band top, the first cell alone gave (+4/+3) at 0.07 eV; (+3/+1) at 0.09 eV; (+1/0) at 1.01 eV; (0/−1) unsettled at 1.39 eV; (−1/−2) at 2.34 eV. Not all of that is settled.", "The level (0/−1) isn't settled, since if the localised hole comes out too deep, it comes out too near the valence band. The crossing (0/−2) doesn't depend on that, and lies 1.84 eV above the valence-band top. At the level (−1/−2) the hole is localised on a single N (one with 3 Al and 1 Li neighbours). Its energy is taken from the orbital that it empties, in the distorted cell with that orbital filled, since r²SCAN would spread it out, and moves with the valence-band top from r²SCAN to HSE06.", "At a charge of −2, it has 4 N at 1.99 to 2.06 Å, where Sc had 4 N at 2.02 to 2.07 Å. At a charge of 0, with two unpaired electrons and 61% of the atoms' spin on two N, it has 4 N at 1.91 to 2.19 Å, where Sc had 4 N at 2.02 to 2.07 Å. At a charge of +1, with three unpaired electrons and 71% of the atoms' spin on four N, it has 4 N at 2.00 to 2.11 Å, where Sc had 4 N at 2.02 to 2.07 Å. At a charge of −1 the defect has the localised hole. 66% of its orbital is on one N. The N's 3 bonds to Al, of 1.84 Å, lengthen by 0.06 Å, and its bond to Li, of 2.06 Å, lengthens by 0.24 Å.", "At a charge of +4 it or the atoms near it can rearrange, but the best such structure that was found misses being stable by 0.17 eV where it comes nearest: it has 4 N at 1.87 to 2.03 Å, where Sc had 4 N at 2.02 to 2.07 Å, and lies 0.8 Å off the site, and one N atom has moved 1.5 Å off its site, and two N have formed a bond of 1.14 Å.", "These energies put the crystal 84 meV per atom above its competing phases of other formulas, so it is taken as level with them, which narrows the chemical potentials' range or fixes them.", "At a charge of −1 the defect can capture an electron from the conduction-band bottom, which frees 3.05 eV. The atoms then move, by 1.0 amu^½ Å in mass-weighted distance, and give 0.76 eV to phonons, so the emission peaks at 2.28 eV. Of that relaxation, 0.23 eV is the correction for the cell's size, mostly for the ions' polarisation beyond it. The motion and its forces are only those within the cell. By the forces that set off that motion, the phonons' mean energy is 75 meV, and so the Huang–Rhys factor is 10. That makes the band 0.56 eV wide at half its height in the cold, and 0.60 eV at 300 K. The two states' parabolas cross 1.7 eV up, which is the classical barrier to capture without light. Any error in HSE06's gap passes into these energies. Stiff modes rule the phonons' mean energy, so the Huang–Rhys factor is a lower bound. In our tests of an earlier version of this method in GaN, emission peaks were 0.15 to 0.9 eV too low, or 4 to 26% of its gap.", "At a charge of +1, but for the move of the valence-band top to HSE06's, holes are bound hardly more deeply than in the perfect crystal, if at all, and may lie on the host. So that charge isn't counted. By this method a hole also traps itself in the perfect crystal, by 0.40 eV, so no more than the rest of its depth binds it to the defect. Whether a charge more positive than 0 is stable isn't known, since that turns on an energy that this method can't give.", "These numbers aren't settled, and are only for information. Counted from the valence-band top, the runs put the level (+1/0) at 1.01 eV and the level (0/−1) at 1.37 eV.", "N₂ is taken as no richer than at 1000 K and 1 bar, and all else is at 0 K. With the Fermi level less than 1.94 eV below the conduction-band bottom its energy is below zero, so it would form until it had pushed the Fermi level back. No growth is in equilibrium with so unstable a crystal. ", "HSE06 often makes so wide a gap too narrow, by a few tenths of an eV or, in the widest, by over 2 eV, so levels may lie further from one edge or both than is given, and one just inside the true gap may be missed. The edges' error also passes into the formation energies of charged states, and of those with a shallow or localised carrier.", "The chemical potentials rest on energies at 0 K in r²SCAN, by our DFT code, of the elements, the host and any competing phases, each relaxed within its symmetry and searched for lower magnetic states in small cells. Those phases were picked from lists of known and predicted crystals by earlier calculations and learned potentials' estimates, so one may have been missed. Unmeasured cells that seem to be only the host with a little of the guest weren't counted."], "on HSE06": ["Our DFT code then relaxed the perfect cell and eleven of the defect's structures in HSE06, on the same lattice. The perfect cell's atoms moved by up to 0.01 Å, which gained 0.01 eV, and the defect's structures were given the same moves beforehand. The valence-band top and the gap of 5.35 eV are HSE06's by our DFT code for the crystal's own cell, whose atoms were relaxed likewise, but on a k-mesh and with its symmetry kept. That hardly changed the gap.", "The study in r²SCAN has these doubts. At a charge of +1, but for the move of the valence-band top to HSE06's, holes are bound hardly more deeply than in the perfect crystal, if at all, and may lie on the host. So that charge isn't counted. By this method a hole also traps itself in the perfect crystal, by 0.40 eV, so no more than the rest of its depth binds it to the defect. Whether a charge more positive than 0 is stable isn't known, since that turns on an energy that this method can't give. But for a further hole, the hybrid started only from what was supplied, and from that study's structures, so a level beside a charge of +1 isn't settled here either.", "At each structure's end our DFT code searched for a lower electronic state, with the net spin free. The atoms were held in that search, so it can miss a state that is lower only once they have moved. For the states that count it found none more than 0.03 eV lower.", "At a charge of +1 the defect was also relaxed from this hybrid's state at a charge of 0, with a further hole put on another N nearby, which gave the state that counts, whose gain on relaxing is from there. It takes the larger supercell's change at 0, whatever is said of its own charge. Last, this hybrid relaxed the defect straight from each supplied structure. At +1 that gave no clearly lower state that is counted.", "With r²SCAN, VASP also relaxed the states that are stable or nearly so in a larger supercell, of 128 atoms whose images lie 11.9 Å apart, and corrected them likewise. That changed their energies by +0.43 eV at +4, +0.25 eV at +3, +0.15 eV at +2, +0.02 eV at +1, +0.02 eV at 0, 0.00 eV at −1 and −0.03 eV at −2. HSE06 wasn't run in that cell, and its energies at those charges are given the same changes. Any other charge takes the change of the nearest one that was repeated without a trapped carrier. Where its own hole is spread and not trapped, that state takes the change of the one without it.", "As the Fermi level rises through the gap, the defect's charge seems to go from +3 to +1, then 0, then −1, then −2. (+3/+1) isn't settled, and came out 0.41 eV above the valence-band top and 4.94 eV below the conduction-band bottom. It takes more than one electron at once (negative U), and there the charge +2 lies 0.11 eV higher. (+1/0) isn't settled, and came out 0.76 eV above the valence-band top and 4.59 eV below the conduction-band bottom. (0/−1) lies 1.31 eV above the valence-band top and 4.04 eV below the conduction-band bottom. (−1/−2) lies 1.99 eV above the valence-band top and 3.36 eV below the conduction-band bottom.", "Counting from the valence-band top, the study from r²SCAN's energies, in the same gap, has (+1/0) at 1.01 eV; (0/−1) unsettled at 1.37 eV; (−1/−2) at 2.30 eV. That study's energy at a charge of −1 isn't plain r²SCAN's, whose self-interaction tends to spread a carrier. The trapped hole's energy is taken from its orbital, as calculated in the same structure without that carrier. Not all of that study's levels are settled.", "At a charge of −2, it has 4 N at 1.99 to 2.05 Å, where Sc had 4 N at 2.02 to 2.06 Å. At a charge of −1, with one unpaired electron and 65% of the atoms' spin on one N, it has 4 N at 1.94 to 2.26 Å, where Sc had 4 N at 2.02 to 2.06 Å. At a charge of 0, with two unpaired electrons and 66% of the atoms' spin on two N, it has 4 N at 1.90 to 2.23 Å, where Sc had 4 N at 2.02 to 2.06 Å. At a charge of +1, with three unpaired electrons and 66% of the atoms' spin on three N, it has 4 N at 1.89 to 2.17 Å, where Sc had 4 N at 2.02 to 2.06 Å. At a charge of +3, with one unpaired electron and 74% of the atoms' spin on two N, it has 4 N at 1.82 to 1.98 Å, where Sc had 4 N at 2.02 to 2.06 Å, and lies 0.6 Å off the site, and 2 N atoms have moved 1.1 Å off their sites, and two N have formed a bond of 1.17 Å.", "At a charge of +2 it can rearrange, but the best such structure that was found misses being stable by 0.11 eV where it comes nearest: it has 4 N at 1.83 to 2.12 Å, where Sc had 4 N at 2.02 to 2.06 Å, and lies 0.4 Å off the site, and 2 N atoms have moved 1.1 to 1.2 Å off their sites, and two N have formed a bond of 1.27 Å.", "The defect's own relaxation in HSE06 gained 0.09 eV at +4, 0.01 eV at +3, 0.03 eV at +2, 0.41 eV at +1, 0.04 eV at 0, 0.02 eV at −1 and 0.00 eV at −2. With self-interaction taken out, the study in r²SCAN traps a hole 2.30 eV from the valence-band top, at a charge of −1. Methods can differ by half an eV or more on such a carrier, even on one structure.", "At a charge of −1 the defect can capture an electron from the conduction-band bottom, which frees 3.36 eV. The atoms then move, by 1.0 amu^½ Å in mass-weighted distance, and give 0.76 eV to phonons, so the emission peaks at 2.59 eV. Of that relaxation, 0.19 eV is the correction for the cell's size, mostly for the ions' polarisation beyond it. The motion and its forces are only those within the cell. By the forces that set off that motion, the phonons' mean energy is 75 meV, and so the Huang–Rhys factor is 10. That makes the band 0.56 eV wide at half its height in the cold, and 0.60 eV at 300 K. The two states' parabolas cross 2.2 eV up, which is the classical barrier to capture without light. Any error in HSE06's gap passes into these energies. Stiff modes rule the phonons' mean energy, so the Huang–Rhys factor is a lower bound. This hybrid's light, as it's calculated here, wasn't checked against measurement.", "HSE06 often makes so wide a gap too narrow, by a few tenths of an eV or, in the widest, by over 2 eV, so levels may lie further from one edge or both than is given, and one just inside the true gap may be missed.", "The search can miss holes that are trapped on separate anions, and the hybrid was given a further start for them only where its notes say so, on one choice of atoms. So a state with several holes may lie lower than any here, by some tenths of an eV or more, which would move or add levels on the valence band's side.", "A further hole began with its spin parallel to the others. "], "on DD-RSH-CAM": ["Our DFT code then relaxed the perfect cell and eleven of the defect's structures in DD-RSH-CAM, on the same lattice. The perfect cell's atoms moved by up to 0.01 Å, which gained 0.01 eV, and the defect's structures were given the same moves beforehand. The valence-band top and the gap of 6.00 eV are DD-RSH-CAM's by our DFT code for the crystal's own cell, whose atoms were relaxed likewise, but on a k-mesh and with its symmetry kept. That hardly changed the gap. DD-RSH-CAM's share of exact exchange falls from 100% at short range to 22% at long range, which is the inverse of the crystal's electronic permittivity, and is half way between at 0.3 Å.", "The study in r²SCAN has these doubts. At a charge of +1, but for the move of the valence-band top to HSE06's, holes are bound hardly more deeply than in the perfect crystal, if at all, and may lie on the host. So that charge isn't counted. By this method a hole also traps itself in the perfect crystal, by 0.40 eV, so no more than the rest of its depth binds it to the defect. Whether a charge more positive than 0 is stable isn't known, since that turns on an energy that this method can't give. But for a further hole, the hybrid started only from what was supplied, and from that study's structures, so a level beside a charge of +1 isn't settled here either.", "At each structure's end our DFT code searched for a lower electronic state, with the net spin free. The atoms were held in that search, so it can miss a state that is lower only once they have moved. For the states that count it found none more than 0.03 eV lower.", "At a charge of +1 the defect was also relaxed from this hybrid's state at a charge of 0, with a further hole put on another N nearby, which gave the state that counts, whose gain on relaxing is from there. It takes the larger supercell's change at 0, whatever is said of its own charge. Last, this hybrid relaxed the defect straight from each supplied structure. At +1 that gave no clearly lower state that is counted.", "With r²SCAN, VASP also relaxed the states that are stable or nearly so in a larger supercell, of 128 atoms whose images lie 11.9 Å apart, and corrected them likewise. That changed their energies by +0.43 eV at +4, +0.25 eV at +3, +0.15 eV at +2, +0.02 eV at +1, +0.02 eV at 0, 0.00 eV at −1 and −0.03 eV at −2. DD-RSH-CAM wasn't run in that cell, and its energies at those charges are given the same changes. Any other charge takes the change of the nearest one that was repeated without a trapped carrier. Where its own hole is spread and not trapped, that state takes the change of the one without it.", "As the Fermi level rises through the gap, the defect's charge seems to go from +4 to +3, then +1, then 0, then −1, then −2. (+4/+3) isn't settled, and came out 0.41 eV above the valence-band top and 5.59 eV below the conduction-band bottom. (+3/+1) isn't settled, and came out 0.92 eV above the valence-band top and 5.09 eV below the conduction-band bottom. It takes more than one electron at once (negative U), and there the charge +2 lies 0.29 eV higher. (+1/0) isn't settled, and came out 1.36 eV above the valence-band top and 4.65 eV below the conduction-band bottom. (0/−1) lies 1.94 eV above the valence-band top and 4.07 eV below the conduction-band bottom. (−1/−2) lies 2.63 eV above the valence-band top and 3.37 eV below the conduction-band bottom.", "Counting from the valence-band top, the study from r²SCAN's energies, in HSE06's gap of 5.3 eV, has (+1/0) at 1.01 eV; (0/−1) unsettled at 1.37 eV; (−1/−2) at 2.30 eV. That puts (+1/0) 4.34 eV and (−1/−2) 3.05 eV below HSE06's conduction-band bottom. That study's energy at a charge of −1 isn't plain r²SCAN's, whose self-interaction tends to spread a carrier. The trapped hole's energy is taken from its orbital, as calculated in the same structure without that carrier. Not all of that study's levels are settled.", "At a charge of −2, it has 4 N at 2.00 to 2.06 Å, where Sc had 4 N at 2.02 to 2.06 Å. At a charge of −1, with one unpaired electron and 70% of the atoms' spin on one N, it has 4 N at 1.93 to 2.34 Å, where Sc had 4 N at 2.02 to 2.06 Å. At a charge of 0, with two unpaired electrons and 71% of the atoms' spin on two N, it has 4 N at 1.90 to 2.25 Å, where Sc had 4 N at 2.02 to 2.06 Å. At a charge of +1, with three unpaired electrons and 71% of the atoms' spin on three N, it has 4 N at 1.87 to 2.20 Å, where Sc had 4 N at 2.02 to 2.06 Å. At a charge of +3, with one unpaired electron and 76% of the atoms' spin on two N, it has 4 N at 1.82 to 1.98 Å, where Sc had 4 N at 2.02 to 2.06 Å, and lies 0.6 Å off the site, and 2 N atoms have moved 1.1 Å off their sites, and two N have formed a bond of 1.16 Å.", "At a charge of +2 it can rearrange, but the best such structure that was found misses being stable by 0.29 eV where it comes nearest: it has 4 N at 1.83 to 2.14 Å, where Sc had 4 N at 2.02 to 2.06 Å, and lies 0.4 Å off the site, and 2 N atoms have moved 1.2 Å off their sites, and two N have formed a bond of 1.26 Å.", "The defect's own relaxation in DD-RSH-CAM gained 0.20 eV at +4, 0.05 eV at +3, 0.07 eV at +2, 0.36 eV at +1, 0.07 eV at 0, 0.02 eV at −1 and 0.01 eV at −2. With self-interaction taken out, the study in r²SCAN traps a hole 2.30 eV from the valence-band top, at a charge of −1. Methods can differ by half an eV or more on such a carrier, even on one structure.", "At a charge of −1 the defect can capture an electron from the conduction-band bottom, which frees 3.37 eV. The atoms then move, by 1.2 amu^½ Å in mass-weighted distance, and give 0.92 eV to phonons, so the emission peaks at 2.45 eV. Of that relaxation, 0.21 eV is the correction for the cell's size, mostly for the ions' polarisation beyond it. The motion and its forces are only those within the cell. By the forces that set off that motion, the phonons' mean energy is 75 meV, and so the Huang–Rhys factor is 12. That makes the band 0.62 eV wide at half its height in the cold, and 0.65 eV at 300 K. The two states' parabolas cross 1.6 eV up, which is the classical barrier to capture without light. Any error in DD-RSH-CAM's gap passes into these energies. Stiff modes rule the phonons' mean energy, so the Huang–Rhys factor is a lower bound. This hybrid's light, as it's calculated here, wasn't checked against measurement.", "The search can miss holes that are trapped on separate anions, and the hybrid was given a further start for them only where its notes say so, on one choice of atoms. So a state with several holes may lie lower than any here, by some tenths of an eV or more, which would move or add levels on the valence band's side.", "A further hole began with its spin parallel to the others. "]}, "run_times": ["HSE06 single point, with a search for lower states, in our DFT code, 2 runs (64 atoms): 76 to 269 s each on 8 vCPUs (Intel Xeon).", "HSE06 relaxation, with a search for lower states, in our DFT code, 12 runs (64 atoms): 90 to 699 s each on 8 vCPUs (AMD EPYC, Intel Xeon).", "HSE06 band edges of the host in our DFT code (16 atoms): 15 s on 16 vCPUs (AMD EPYC).", "HSE06 relaxation of the host's own cell in our DFT code (16 atoms): 73 s on 8 vCPUs (Intel Xeon).", "HSE06 band edges of the host in our DFT code (16 atoms): 43 s on 8 vCPUs (AMD EPYC).", "DD-RSH-CAM single point, with a search for lower states, in our DFT code, 2 runs (64 atoms): 195 to 397 s each on 8 vCPUs (Intel Xeon).", "DD-RSH-CAM relaxation, with a search for lower states, in our DFT code, 12 runs (64 atoms): 223 to 1,586 s each on 8 vCPUs (AMD EPYC, Intel Xeon).", "DD-RSH-CAM band edges of the host in our DFT code (16 atoms): 23 s on 16 vCPUs (AMD EPYC).", "DD-RSH-CAM relaxation of the host's own cell in our DFT code (16 atoms): 127 s on 8 vCPUs (Intel Xeon).", "DD-RSH-CAM band edges of the host in our DFT code (16 atoms): 192 s on 8 vCPUs (Intel Xeon).", "HSE06 single point of a reference in our DFT code, 2 runs (1 to 2 atoms): 15 to 32 s each on 8 vCPUs (AMD EPYC, Intel Xeon).", "r²SCAN single point, with a search for lower states, in our DFT code, 5 runs (64 atoms): 30 to 202 s each on 8 vCPUs (AMD EPYC, Intel Xeon).", "r²SCAN single point of a reference in our DFT code, 2 runs (1 to 2 atoms): 6 to 8 s each on 8 vCPUs (AMD EPYC, Intel Xeon)."]}